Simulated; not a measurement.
{"formula": "Sc2Zr4In3C3", "space_group": "C2/c", "property": "orbital make-up of the electronic states", "method": {"name": "r²SCAN, with Löwdin's projections of the states", "program": "our DFT code", "known_error": "In our tests on 61 crystals, our DFT code and VASP agreed within 0.05 eV on a centre and 1 point on a share nine times in ten, but another choice of orbitals often changes a share by 10 to 60% of itself, and typically moves a centre by 0.1 eV, or by 0.3 for an early metal's d and 0.7 for a metal's p."}, "notes": ["Our DFT code projects the states on free atoms' orbitals, made orthogonal by Löwdin's method, and our own script averages over energy, so counts and shares are approximate.", "A shell's centre is the mean energy of the middle 80% of its filled states, over all its element's atoms, and its marks are the means around their 10% and 90% points. Its count includes its share of the bonds, so a formally empty shell has one too.", "Energies are from the Fermi level, and states are counted down to −17 eV. A shell may have gaps between its marks, so its centre is a mean and needn't be a level. Weight in a distant band can pull a mark far out, and the centre too.", "Densities of states are of both spins, and are converged to about 5%, except beside narrow peaks and in dips. Those at the Fermi level are averaged over about 0.1 eV, so beside a steep edge they take in its tail.", "The rest of the states lies in shells that aren't named, such as most elements' outer s, or in no orbital, as between the atoms. Most metals' empty p shells aren't projected on, so their neighbours' counts and shares take in part of that weight.", "The d shell of Sc is wide enough to take in part of the neighbours' states, so its weight in the filled states and at the Fermi level can be too high.", "These states are calculated without spin–orbit coupling, which would split In 5p."], "structure": {"cell": {"a": 10.058, "b": 5.814, "c": 15.492, "beta": 102.55}, "sites": [["Sc", "8f", 0.0536, 0.0816, 0.9173], ["Zr", "8f", 0.1104, 0.4127, 0.0815], ["Zr", "8f", 0.2246, 0.4186, 0.4185], ["In", "4e", 0, 0.5751, 0.25], ["In", "8f", 0.1709, 0.0871, 0.251], ["C", "4c", 0.25, 0.25, 0], ["C", "8f", 0.0854, 0.2559, 0.5]], "relaxed_in": "r²SCAN", "starting_structure": "a calculated one from the Open Quantum Materials Database"}, "values": {"filled_shells": {"Sc 3d": {"electrons_per_atom": 1.7, "centre_eV": -1.87, "lower_mark_eV": null, "upper_mark_eV": -0.3}, "Zr 4d": {"electrons_per_atom": 2.9, "centre_eV": -2.27, "lower_mark_eV": null, "upper_mark_eV": -0.4}, "In 5s": {"electrons_per_atom": 1.2, "centre_eV": -5.02, "lower_mark_eV": -7.5, "upper_mark_eV": -2.0}, "In 5p": {"electrons_per_atom": 2.3, "centre_eV": -2.04, "lower_mark_eV": null, "upper_mark_eV": -0.5}, "C 2p": {"electrons_per_atom": 3.3, "centre_eV": -2.82, "lower_mark_eV": -4.0, "upper_mark_eV": -1.8}}, "states_at_the_fermi_level_per_eV_per_atom": 0.46, "mean_states_per_eV_per_atom_in_ranges_from_the_fermi_level": {"−1.5 to 0 eV": 0.63, "−0.3 to 0 eV": 0.48, "0 to 0.3 eV": 0.4, "0 to 1.5 eV": 0.36}, "shares_at_the_fermi_level_percent": {"Zr 4d": 50, "Sc 3d": 23, "In 5p": 17, "C 2p": 4, "In 5s": 2, "the rest": 4}, "states_at_the_fermi_level_per_eV_per_atom_of_its_element": {"Sc 3d": 0.62, "Zr 4d": 0.69, "In 5s": 0.041, "In 5p": 0.3, "C 2p": 0.082}}, "ground_state": {"method": "r²SCAN", "program": "our DFT code", "energy_above_hull_meV_per_atom": 48, "magnetic_order": "none"}, "notes_on_the_results": {"notes": ["Part of Sc 3d lies far down, among the s bands, which pull its lower mark down to −6.4 eV, so that isn't given as a value.", "Part of Zr 4d lies far down, among the s bands, which pull its lower mark down to −6.9 eV, so that isn't given as a value.", "Part of In 5p lies far down, among the s bands, which pull its lower mark down to −6.0 eV, so that isn't given as a value.", "Within 1.5 eV of the Fermi level the density of states, per eV and atom and averaged over about 0.1 eV, is highest (1.05) at −0.65 eV. It stays above half of that from −1.23 to −0.48 eV. Within 1.5 eV of the Fermi level it is lowest (0.26) at +0.40 eV."]}, "run_times": {"this_property": ["Our DFT code, r²SCAN single point with density of states (24 atoms, 7×7×7 k-mesh, 14×14×14 k-mesh for the density of states): 4.4 min on 16 vCPUs (AMD EPYC)."]}}